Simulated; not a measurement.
{"material": "amorphous C₆₃H₃₇ at 2.652 g/cm³", "family": "covalent amorphous films", "design": {"base": "C", "second": "H", "second_percent": 37, "third": null, "third_percent": 0, "fourth": null, "fourth_percent": 0, "packing": 102}, "nominal_atomic_percent": {"C": 63.0, "H": 37.0}, "method": "One cell of this glass, which learned potentials quenched from the melt and DFT then relaxed. One cell's values scatter about the glass's. Springs hindered gas molecules from forming while it was hot, and where there is Si they also hinder any O from bonding to C or H. The density is an input. So fast a quench leaves far more dangling bonds than a real film has, and the composition may really crystallise or unmix. VASP then calculated the cells in r²SCAN+rVV10 at one k-point, without spin. A cell counts as relaxed if no force is over 0.15 eV/Å. A learned potential proposes how the ions follow a strain or a field, and directions in which it slides are pinned. That can leave one cell's modulus a fifth too high. The moduli are Voigt's averages, an upper bound. Neighbours are counted within 0.4 Å of the sum of their covalent radii but not across four-membered rings, and their means are over the atoms other than hydrogen. The mean bond length averages each kind of bond's median, and leaves out bonds to hydrogen. The formation energy is from the elements' crystals and molecules, whose runs had their own cutoff and k-meshes, with no correction. The electrons' responses are plain r²SCAN's. The spectrum is of independent electrons on a finer mesh, with the empty bands raised by HSE06's shift. The index is at 633 nm, from ε∞ in a finite field, with that spectrum's dispersion. A defect's absorption can pull a cell's index below √ε∞.", "check_against_measurements": {"summary": "Against measurements on deposited films, at their measured densities, this method's mean error, and its root-mean-square error in a change, were: Young's modulus 15% high and 31% (9 cases, and 4 with no value); index 31% high and 76% (10 cases, and 7 with no value); dielectric constant κ 4% low and 23% (13 cases, and 1 with no value). Over amorphous materials of all sorts, they were 1% high and 2% for 50 bond lengths, and 1% high and 13% for 53 coordination numbers. The index did no better than predicting no change. No formation energy or thermal conductivity was compared.", "properties": {"Young's modulus": {"bar": "missed, with an error in a change of 31%, against a bar of 22% and 143% for predicting no change", "least_change_taken_as_resolved": "37%"}, "dielectric constant κ": {"bar": "missed, with an error in a change of 23%, against a bar of 15% and 40% for predicting no change", "least_change_taken_as_resolved": "27%"}, "mean bond length": {"bar": "missed, with an error in a change of 2.7% among films, against a bar of 2% and 22% for predicting no change", "least_change_taken_as_resolved": "4%"}, "mean coordination number": {"bar": "missed, with an error in a change of 13% (15% among films), against a bar of 10% and 69% for predicting no change", "least_change_taken_as_resolved": "17%"}}, "failed": {"refractive index": "an error in a change of 76%, against a bar of 3.5% and 18% for predicting no change"}}, "atoms_in_the_cell": {"C": 85, "H": 50}, "density_g_per_cm3": 2.652, "youngs_modulus_gpa": 462.768, "mean_coordination": 3.718, "mean_bond_length_angstrom": 1.489, "formation_energy_ev_per_atom": 0.326, "pressure_gpa": 39.028, "bulk_modulus_gpa": 307.369, "shear_modulus_gpa": 185.245, "hse06_gap_between_levels_at_gamma_ev": 0.488, "failures": ["It gave no response to a field. Its gap in r²SCAN is under 0.25 eV, which is too narrow for a finite field."], "structure_from_the_learned_potential": {"cubic_cell_side_angstrom": 8.754, "positions_angstrom": {"C": [[7.266, 5.152, 7.985], [6.93, 2.763, 7.704], [6.28, 0.692, 0.699], [2.717, 0.239, 7.446], [5.221, 1.608, 0.831], [3.251, 6.37, 3.656], [5.847, 6.652, 6.296], [6.907, 4.025, 7.279], [6.364, 5.636, 5.4], [5.854, 0.922, 3.729], [5.961, 3.276, 3.904], [4.118, 4.355, 2.55], [3.766, 2.956, 2.116], [0.675, 4.846, 3.928], [8.088, 4.944, 3.2], [3.053, 0.567, 0.214], [0.007, 0.618, 1.325], [0.243, 0.145, 7.652], [4.958, 6.198, 7.214], [1.002, 7.21, 4.025], [5.999, 2.196, 2.973], [8.114, 1.179, 3.43], [5.954, 8.153, 0.544], [5.175, 5.549, 4.509], [8.025, 6.076, 7.191], [2.42, 7.598, 3.629], [2.208, 4.747, 6.449], [8.108, 6.302, 2.564], [4.044, 2.114, 7.374], [7.928, 6.342, 1.176], [4.063, 1.68, 0.029], [3.85, 8.231, 6.973], [4.938, 0.045, 6.386], [3.555, 8.414, 1.415], [4.267, 3.535, 7.584], [5.961, 7.967, 5.954], [7.42, 2.221, 2.414], [7.123, 0.874, 4.535], [2.674, 1.672, 6.965], [5.229, 4.421, 3.583], [6.942, 3.253, 4.97], [2.676, 6.421, 8.029], [6.51, 4.378, 1.399], [3.021, 2.792, 4.568], [3.864, 6.933, 7.404], [5.32, 6.572, 2.34], [1.781, 6.07, 5.946], [1.625, 1.762, 2.898], [7.564, 1.432, 0.974], [0.45, 6.286, 7.999], [5.048, 1.51, 6.458], [4.746, 7.458, 1.144], [2.993, 2.163, 3.209], [1.591, 2.15, 7.895], [2.998, 5.345, 2.608], [5.4, 5.04, 2.15], [3.193, 2.79, 0.73], [2.377, 4.935, 7.941], [2.092, 1.772, 0.511], [1.438, 8.326, 6.958], [2.406, 1.759, 5.503], [7.706, 3.788, 2.22], [6.468, 1.708, 6.83], [7.184, 5.329, 0.55], [7.287, 1.921, 5.601], [4.688, 6.698, 3.699], [0.69, 1.564, 3.879], [0.435, 8.416, 0.313], [0.93, 6.061, 4.77], [7.974, 2.302, 8.567], [1.511, 6.873, 7.196], [8.75, 7.407, 3.081], [0.988, 1.699, 5.197], [0.011, 7.059, 0.378], [8.715, 2.074, 6.141], [8.271, 8.7, 2.555], [1.087, 1.708, 1.558], [2.357, 7.98, 2.2], [0.979, 4.937, 8.41], [1.616, 4.802, 2.698], [3.369, 4.051, 8.63], [5.044, 2.287, 1.939], [7.139, 8.267, 5.103], [6.434, 4.246, 5.945], [0.231, 1.62, 7.575]], "H": [[0.898, 4.733, 0.699], [7.094, 7.572, 4.274], [6.117, 3.6, 0.773], [0.058, 3.17, 6.252], [4.025, 3.065, 4.836], [7.308, 4.99, 3.904], [4.004, 0.398, 2.062], [7.264, 5.98, 4.935], [1.369, 8.493, 5.883], [7.911, 3.556, 4.606], [2.45, 3.69, 4.512], [4.465, 6.693, 0.458], [1.563, 3.809, 2.285], [4.916, 1.99, 5.502], [1.513, 8.364, 0.37], [5.856, 0.092, 3.038], [1.094, 5.45, 2.016], [5.079, 5.273, 7.707], [6.772, 0.791, 7.306], [4.839, 7.651, 4.172], [4.245, 4.11, 6.7], [0.39, 4.227, 7.867], [3.054, 5.802, 4.534], [6.342, 6.895, 2.492], [1.726, 0.082, 2.214], [0.586, 2.658, 1.457], [1.506, 3.197, 7.867], [1.473, 3.992, 6.23], [2.537, 6.759, 0.29], [8.336, 5.656, 6.243], [4.399, 5.327, 5.231], [7.548, 7.013, 7.009], [5.244, 3.588, 7.996], [4.937, 0.859, 4.282], [6.692, 7.47, 0.203], [7.268, 8.43, 2.263], [3.561, 1.238, 3.331], [8.513, 3.841, 1.516], [0.734, 3.918, 4.482], [2.897, 8.354, 4.25], [3.957, 4.716, 0.494], [2.857, 0.836, 5.114], [1.792, 7.189, 1.728], [8.074, 8.506, 7.264], [8.088, 8.025, 5.566], [2.674, 6.634, 5.668], [3.091, 4.463, 5.93], [5.402, 3.941, 5.96], [8.485, 3.167, 0.169], [3.044, 5.81, 1.63]]}}, "structure_relaxed_by_dft": {"cubic_cell_side_angstrom": 8.754, "positions_angstrom": {"C": [[7.278, 5.154, 7.984], [6.919, 2.766, 7.721], [6.275, 0.688, 0.707], [2.722, 0.232, 7.46], [5.217, 1.61, 0.844], [3.237, 6.376, 3.647], [5.874, 6.662, 6.305], [6.932, 4.029, 7.277], [6.398, 5.661, 5.397], [5.839, 0.925, 3.732], [5.882, 3.257, 3.95], [4.103, 4.381, 2.569], [3.767, 2.974, 2.122], [0.63, 4.85, 3.96], [8.076, 4.934, 3.2], [3.041, 0.565, 0.218], [0.002, 0.619, 1.332], [0.247, 0.14, 7.649], [4.971, 6.192, 7.2], [1.002, 7.236, 4.063], [5.99, 2.204, 2.984], [8.109, 1.201, 3.434], [5.929, 8.153, 0.553], [5.173, 5.571, 4.521], [8.067, 6.059, 7.167], [2.413, 7.623, 3.644], [2.231, 4.754, 6.441], [8.122, 6.324, 2.567], [4.046, 2.102, 7.377], [7.929, 6.36, 1.171], [4.06, 1.689, 0.037], [3.858, 8.229, 6.982], [4.942, 0.05, 6.39], [3.531, 8.403, 1.409], [4.267, 3.525, 7.556], [5.975, 7.982, 5.972], [7.405, 2.23, 2.418], [7.116, 0.889, 4.538], [2.681, 1.653, 6.967], [5.201, 4.454, 3.577], [6.926, 3.253, 4.962], [2.693, 6.418, 8.042], [6.513, 4.394, 1.407], [3.042, 2.757, 4.581], [3.885, 6.933, 7.423], [5.32, 6.604, 2.353], [1.821, 6.081, 5.946], [1.617, 1.788, 2.898], [7.564, 1.436, 0.975], [0.464, 6.272, 7.981], [5.054, 1.51, 6.464], [4.728, 7.449, 1.146], [3.005, 2.163, 3.206], [1.595, 2.143, 7.888], [2.97, 5.357, 2.605], [5.412, 5.063, 2.18], [3.195, 2.798, 0.724], [2.4, 4.938, 7.935], [2.085, 1.779, 0.507], [1.445, 8.323, 6.966], [2.427, 1.716, 5.505], [7.708, 3.791, 2.213], [6.477, 1.705, 6.838], [7.203, 5.327, 0.55], [7.285, 1.93, 5.602], [4.677, 6.72, 3.705], [0.691, 1.596, 3.871], [0.435, 8.42, 0.314], [0.948, 6.081, 4.787], [7.975, 2.299, 8.572], [1.533, 6.878, 7.21], [8.74, 7.413, 3.105], [0.999, 1.687, 5.197], [0.016, 7.055, 0.369], [8.722, 2.085, 6.139], [8.267, 8.716, 2.566], [1.078, 1.71, 1.552], [2.329, 7.964, 2.201], [0.996, 4.926, 8.398], [1.597, 4.78, 2.743], [3.398, 4.054, 8.623], [5.042, 2.297, 1.947], [7.134, 8.281, 5.1], [6.469, 4.269, 5.937], [0.232, 1.621, 7.565]], "H": [[0.918, 4.716, 0.689], [7.053, 7.605, 4.261], [6.1, 3.625, 0.787], [0.058, 3.185, 6.236], [4.061, 3.03, 4.839], [7.24, 4.992, 3.832], [3.994, 0.383, 2.055], [7.29, 6.023, 4.935], [1.38, 8.475, 5.885], [7.876, 3.511, 4.523], [2.474, 3.666, 4.525], [4.457, 6.655, 0.486], [1.575, 3.763, 2.39], [4.936, 1.995, 5.507], [1.504, 8.38, 0.38], [5.844, 0.093, 3.04], [1.058, 5.366, 2.022], [5.056, 5.219, 7.586], [6.784, 0.785, 7.31], [4.808, 7.675, 4.181], [4.19, 4.059, 6.651], [0.423, 4.2, 7.857], [3.056, 5.793, 4.513], [6.337, 6.944, 2.489], [1.689, 0.049, 2.179], [0.579, 2.655, 1.449], [1.527, 3.19, 7.84], [1.489, 4.002, 6.223], [2.548, 6.755, 0.302], [8.385, 5.586, 6.246], [4.418, 5.374, 5.272], [7.601, 6.996, 6.951], [5.253, 3.595, 7.939], [4.921, 0.853, 4.285], [6.664, 7.458, 0.231], [7.263, 8.444, 2.279], [3.544, 1.22, 3.293], [8.512, 3.848, 1.505], [0.695, 3.943, 4.548], [2.933, 8.385, 4.217], [4.004, 4.715, 0.478], [2.867, 0.786, 5.14], [1.772, 7.155, 1.737], [8.077, 8.502, 7.256], [8.085, 8.023, 5.556], [2.711, 6.647, 5.685], [3.098, 4.471, 5.892], [5.433, 3.983, 5.994], [8.481, 3.164, 0.175], [2.986, 5.797, 1.614]]}}, "run_times": ["melt and quenches on learned NEPs in LAMMPS, and an anneal on PET-MAD-S 1.6, 6 runs (135 to 136 atoms): 7,649 to 9,229 s each on 4 vCPUs (AMD EPYC).", "r²SCAN+rVV10 relaxation in VASP, 6 runs (135 to 136 atoms): 283 to 5,090 s each on 16 vCPUs (AMD EPYC, Intel Xeon).", "r²SCAN response to a field in VASP, with no result, 3 runs: 44 to 219 s each on 16 vCPUs (AMD EPYC, Intel Xeon).", "r²SCAN+rVV10 elastic constants in VASP, 6 runs (135 to 136 atoms): 622 to 1,394 s each on 16 vCPUs (AMD EPYC, Intel Xeon).", "HSE06 levels in VASP, 4 runs (135 atoms): 87 to 355 s each on 16 vCPUs (AMD EPYC, Intel Xeon).", "r²SCAN optical spectrum in VASP, 4 runs (135 atoms): 250 to 771 s each on 16 vCPUs (AMD EPYC, Intel Xeon).", "r²SCAN response to a field in VASP (135 atoms): 1,487 s on 16 vCPUs (AMD EPYC).", "r²SCAN+rVV10 force constants in VASP (135 atoms): 850 s on 16 vCPUs (AMD EPYC)."]}